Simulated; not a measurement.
{"formula": "K2LaP2S7", "space_group": "P2_1/c", "property": "Bader charges", "method": {"name": "r²SCAN+rVV10, with Bader's analysis of the density", "program": "our DFT code", "known_error": "In our tests on over 100 crystals, our DFT code's and VASP's mean charges of an element differed by 0.01 e in the median, and by about 0.3 e at most, in perchlorates, where our DFT code's match a calculation with all the electrons."}, "notes": ["Sites are numbered by element in the order of the structure's list, and are given only where an element's atoms differ by 0.05 e or more.", "A Bader charge is not an oxidation state: in a salt it's usually smaller, and in an alloy it also counts how the atoms share the space.", "Our own script averages the atoms' charges, and gives any maximum of the density on a bond between two like atoms of a non-metal or metalloid to those atoms.", "The remaining notes are on the crystal's structure and ground state.", "The gap in r²SCAN+rVV10 is typically 20 to 30% too narrow, by our tests."], "caution": "The crystal's structure or ground state is in some doubt; see the notes after the results.", "values": {"mean_charges_e": {"K": 0.85, "La": 1.96, "P": 1.52, "S": -0.96}, "charges_of_unlike_sites_e": {"P1": 1.38, "P2": 1.66}, "mean_basin_volumes_Å3": {"K": 21.9, "La": 20.9, "P": 10.2, "S": 31.4}}, "structure": {"cell": {"a": 8.993, "b": 6.819, "c": 20.875, "beta": 107.3}, "sites": [["K", "4e", 0.1576, 0.0326, 0.3093], ["K", "4e", 0.252, 0.5098, 0.4918], ["La", "4e", 0.3385, 0.0235, 0.6507], ["P", "4e", 0.0429, 0.0103, 0.4557], ["P", "4e", 0.4253, 0.5176, 0.3324], ["S", "4e", 0.0359, 0.2352, 0.5992], ["S", "4e", 0.0634, 0.749, 0.0963], ["S", "4e", 0.2103, 0.0066, 0.7634], ["S", "4e", 0.2745, 0.0319, 0.4945], ["S", "4e", 0.4118, 0.0667, 0.2177], ["S", "4e", 0.4295, 0.75, 0.3935], ["S", "4e", 0.472, 0.2233, 0.8922]], "relaxed_in": "r²SCAN+rVV10", "starting_structure": "a measured one from the Crystallography Open Database"}, "ground_state": {"method": "r²SCAN+rVV10", "program": "our DFT code", "energy_above_hull_meV_per_atom": 0, "magnetic_order": "none"}, "notes_on_the_results": {"notes": ["The remaining notes are on the crystal's structure and ground state.", "Learned potentials relaxed some other structures of this formula and put them higher, and DFT didn't calculate them, so one may still be lower."]}, "run_times": {"this_property": ["Our DFT code, r²SCAN+rVV10 single point with Bader charges (48 atoms, 40 k-points): 55 s on 16 vCPUs (AMD EPYC)."]}}